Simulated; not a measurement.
{"formula": "CoRh6Pt", "space_group": "P4/mmm", "property": "altermagnetism and spin splitting", "method": {"name": "r²SCAN", "program": "dft", "known_error": "Its classing of a given order agreed with a second analysis for all 137 antiferromagnets in our tests, so it is as sure as the calculated order and structure."}, "notes": ["The values leave out spin–orbit coupling.", "The remaining notes are on the crystal's structure and ground state.", "r²SCAN puts the magnetic metals Cr, Fe and Co too low in energy beside many of their compounds, so one that has been made can seem unstable, most of all where that element is among its competing phases.", "r²SCAN can give a metal moments that are too large, or that the real one lacks, and can choose the wrong order."], "structure": {"cell": {"a": 3.806, "c": 7.564}, "sites": [["Co", "1a", 0, 0, 0], ["Rh", "1c", 0.5, 0.5, 0], ["Rh", "1d", 0.5, 0.5, 0.5], ["Rh", "4i", 0, 0.5, 0.2422], ["Pt", "1b", 0, 0, 0.5]], "relaxed_in": "r²SCAN", "starting_structure": "a calculated one from the Alexandria database"}, "values": {"is_altermagnet": false, "largest_spin_moment_within_a_sphere_μB": 2.28}, "ground_state": {"method": "r²SCAN", "program": "dft", "energy_above_hull_meV_per_atom": 34, "magnetic_order": "antiferromagnetic"}, "notes_on_the_results": {"notes": ["In the calculated order, spins are parallel out to 5.38 Å, and opposed in all of the Co–Co pairs at 7.56 Å and in none at 7.61 Å. The real crystal's pattern can be another.", "It isn't an altermagnet, since a translation takes one spin's atoms to the other's, which makes the two spins' bands the same at every k-point. None of the orders that were searched is one."]}}